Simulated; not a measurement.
{"formula": "Ba4Mg3Ag2", "space_group": "C2/m", "property": "Bader charges", "method": {"name": "r²SCAN, with Bader's analysis of the density", "program": "our DFT code", "known_error": "In our tests on over 100 crystals, our DFT code's and VASP's mean charges of an element differed by 0.01 e in the median, and by about 0.3 e at most, in perchlorates, where our DFT code's match a calculation with all the electrons."}, "notes": ["Sites are numbered by element in the order of the structure's list, and are given only where an element's atoms differ by 0.05 e or more.", "A Bader charge is not an oxidation state: in a salt it's usually smaller, and in an alloy it also counts how the atoms share the space.", "Our own script averages the atoms' charges, and gives any maximum of the density on a bond between two like atoms of a non-metal or metalloid to those atoms."], "caution": "Some of these results are doubtful; see the notes after them.", "structure": {"cell": {"a": 18.726, "b": 4.546, "c": 8.577, "beta": 110.91}, "sites": [["Ba", "4i", 0.2295, 0, 0.1917], ["Ba", "4i", 0.423, 0, 0.6245], ["Mg", "2a", 0, 0, 0], ["Mg", "4i", 0.0936, 0, 0.7516], ["Ag", "4i", 0.4087, 0, 0.0468]], "relaxed_in": "r²SCAN", "starting_structure": "a calculated one from the Alexandria database"}, "values": {"mean_charges_e": null}, "ground_state": {"method": "r²SCAN", "program": "our DFT code", "energy_above_hull_meV_per_atom": 41, "magnetic_order": "ferrimagnetic", "kind_of_order_is_decided_in_this_method": false}, "notes_on_the_results": {"notes": ["A run for this analysis departs from the ground state's: a moment differs by 0.38 μB. So one of the two isn't converged, or they are in different states. For that reason its figures, which follow, don't count as the crystal's values.", "Bader charges, in e, as each element's mean: Ba +0.85, Mg +0.24 and Ag −2.06.", "Where an element's atoms differ, their charges by site are: Mg1 +0.82 and Mg2 −0.05.", "The atoms' regions have mean volumes, in Å³, of: Ba 40.9, Mg 28.9 and Ag 45.4.", "The remaining notes are on the crystal's structure and ground state.", "The magnetic order is undecided, since a rougher run with opposed spins, which are slight within the atomic spheres, ended near or below parallel spins and wasn't followed up. DFT often gives a metal weak moments that the real one lacks, so this one's may not be real."]}, "run_times": {"this_property": ["Our DFT code, r²SCAN single point with Bader charges, 2 runs (9 atoms, 288 k-points, spin-polarised): 8.6 to 12 min each on 16 vCPUs (AMD EPYC)."]}}